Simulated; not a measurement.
{"formula": "In(NO3)3", "space_group": "Cc", "property": "dielectric response", "method": {"name": "r²SCAN perturbation theory, at 0 K", "program": "dft", "known_error": "In our tests against measurements, in r²SCAN, electronic permittivities of main-group and closed-shell compounds were typically 4% too high (65 crystals), and static ones under 20 were 4% off (85, mostly measured at room temperature)."}, "notes": ["The indices and the reflectance, at normal incidence, hold well below the gap and above the vibrations, and the polarisability is by Clausius and Mossotti's relation. A single permittivity is a mean over directions, and the single index and the reflectance follow from the mean electronic permittivity. The principal indices are listed lowest first, and the birefringence is their spread.", "Tensors have x along a and y in the plane of a and b, and a Born tensor is that of the atom at its site's listed position, with a row for each direction of the field. An element's sites are numbered in the structure's order.", "The listed frequencies are harmonic, at Γ and transverse, with each degenerate set given once. Stability away from Γ wasn't calculated.", "The static permittivity is for a cell that keeps its shape, so it leaves out any part from a piezoelectric strain.", "The remaining notes are on the crystal's structure and ground state.", "The gap in r²SCAN is typically 20 to 30% too narrow, by our tests."], "caution": "The crystal's structure or ground state is in some doubt; see the notes after the results.", "structure": {"cell": {"a": 13.713, "b": 7.641, "c": 8.842, "beta": 122.23}, "sites": [["In", "4a", 0, 0.2292, 0], ["N", "4a", 0.0294, 0.4918, 0.7616], ["N", "4a", 0.2309, 0.162, 0.1845], ["N", "4a", 0.4321, 0.4388, 0.6996], ["O", "4a", 0.0424, 0.3321, 0.8116], ["O", "4a", 0.0559, 0.3864, 0.3635], ["O", "4a", 0.1615, 0.0593, 0.0649], ["O", "4a", 0.1908, 0.2958, 0.2156], ["O", "4a", 0.3361, 0.1312, 0.2678], ["O", "4a", 0.3648, 0.3312, 0.5858], ["O", "4a", 0.4074, 0.5103, 0.8023], ["O", "4a", 0.4879, 0.0118, 0.5952], ["O", "4a", 0.5246, 0.4723, 0.7075]], "relaxed_in": "r²SCAN", "starting_structure": "a calculated one from the Alexandria database"}, "values": {"static_permittivity": 5.0, "electronic_permittivity": 2.32, "ionic_permittivity": 2.68, "refractive_index": 1.52, "principal_refractive_indices": [1.503, 1.517, 1.545], "birefringence": 0.042, "reflectance_below_the_gap": 0.043, "electronic_polarisability_Å3_per_formula_unit": 14.3, "static_permittivity_tensor": [[5.12, 0, 0.15], [0, 4.29, 0], [0.15, 0, 5.58]], "electronic_permittivity_tensor": [[2.26, 0, 0.01], [0, 2.3, 0], [0.01, 0, 2.39]], "born_charges_e": [{"site": "In", "mean": 3.55, "tensor": [[3.55, -0.4, -0.01], [0.6, 3.24, -0.15], [-0.12, 0.12, 3.85]]}, {"site": "N1", "mean": 2.02, "tensor": [[0.38, 0.61, -0.69], [0.12, 2.91, -0.85], [-0.37, -0.45, 2.75]]}, {"site": "N2", "mean": 2.02, "tensor": [[2.57, -0.76, 1.21], [-0.5, 1.77, 0.71], [1.49, 0.52, 1.74]]}, {"site": "N3", "mean": 1.99, "tensor": [[2.6, 0.07, -0.4], [-0.49, 1.57, 1.57], [-0.74, 1.29, 1.79]]}, {"site": "O1", "mean": -1.26, "tensor": [[-0.6, -0.51, 0.28], [-0.37, -2.11, 0.85], [0.26, 0.87, -1.08]]}, {"site": "O2", "mean": -0.77, "tensor": [[-0.25, 0.08, 0.12], [-0.03, -1.13, 0.19], [0.16, 0.32, -0.92]]}, {"site": "O3", "mean": -1.0, "tensor": [[-1.04, -0.11, -0.67], [-0.13, -0.8, -0.44], [-0.69, -0.46, -1.18]]}, {"site": "O4", "mean": -1.0, "tensor": [[-1.28, 0.58, -0.26], [0.57, -1.08, -0.12], [-0.27, -0.11, -0.63]]}, {"site": "O5", "mean": -1.22, "tensor": [[-1.9, 0.19, -1.0], [0.22, -0.56, -0.09], [-1.12, 0, -1.21]]}, {"site": "O6", "mean": -0.97, "tensor": [[-0.7, -0.06, 0.03], [0.09, -1.08, -0.85], [0.08, -0.7, -1.12]]}, {"site": "O7", "mean": -1.21, "tensor": [[-1.16, 0.51, 0.64], [0.63, -1.12, -0.99], [0.71, -0.82, -1.34]]}, {"site": "O8", "mean": -1.18, "tensor": [[-0.49, -0.28, 0.47], [-0.21, -1.03, 0.82], [0.38, 0.56, -2.02]]}, {"site": "O9", "mean": -0.97, "tensor": [[-1.68, 0.01, 0.27], [0.16, -0.58, -0.3], [0.22, -0.26, -0.63]]}], "infrared_active_frequencies_cm-1": [43, 51, 63, 77, 82, 83, 92, 97, 102, 116, 117, 125, 128, 130, 133, 134, 140, 142, 154, 162, 167, 170, 176, 184, 190, 195, 196, 210, 216, 220, 225, 244, 245, 253, 264, 272, 275, 334, 355, 712, 713, 716, 718, 721, 722, 760, 762, 788, 789, 792, 794, 795, 795, 797, 798, 804, 804, 1071, 1074, 1088, 1088, 1093, 1094, 1266, 1286, 1359, 1381, 1386, 1391, 1422, 1426, 1454, 1489, 1528, 1538], "permittivity_that_each_adds": [0.0, 0.03, 0.0, 0.08, 0.02, 0.21, 0.25, 0.03, 0.21, 0.0, 0.11, 0.0, 0.02, 0.44, 0.0, 0.1, 0.05, 0.0, 0.01, 0.0, 0.01, 0.06, 0.02, 0.07, 0.03, 0.06, 0.08, 0.02, 0.06, 0.02, 0.01, 0.0, 0.15, 0.02, 0.01, 0.01, 0.07, 0.11, 0.04, 0.0, 0.0, 0.0, 0.0, 0.0, 0.0, 0.0, 0.0, 0.0, 0.0, 0.0, 0.0, 0.0, 0.0, 0.0, 0.0, 0.0, 0.0, 0.0, 0.0, 0.0, 0.0, 0.0, 0.0, 0.04, 0.06, 0.06, 0.01, 0.01, 0.0, 0.05, 0.01, 0.02, 0.0, 0.0, 0.01], "other_optical_frequencies_cm-1": [], "highest_polar_longitudinal_frequency_cm-1": 1550}, "ground_state": {"method": "r²SCAN", "program": "dft", "energy_above_hull_meV_per_atom": 0, "magnetic_order": "none"}, "notes_on_the_results": {"notes": ["Of the 2.68 that the ions add to the mean permittivity, 0.44 comes from the vibration at 130 cm⁻¹ (kinetic energy 65% O and 28% In) and 0.25 from that at 92 cm⁻¹ (76% O and 16% In). The lowest vibration that adds 0.1 or more is at 83 cm⁻¹ (58% O, 28% In and 14% N), and adds 0.21. The polar vibrations' mean frequency, weighted by what each adds and taken over inverse squares, is 129 cm⁻¹. That leaves out those under 77 cm⁻¹, which together add only 0.03.", "The lowest optical vibration's kinetic energy is 80% O and 19% N, and the highest one's 65% N and 35% O.", "The remaining notes are on the crystal's structure and ground state.", "The crystal's relaxation moved far from the starting structure."]}, "run_times": {"this_property": ["r²SCAN DFPT Γ-point phonons, permittivity and Born charges with their ground state (26 atoms, 3×3×3 k-mesh, further k-points of its own for the field's response): 82 s on 16 vCPUs (AMD EPYC)."]}}